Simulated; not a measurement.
{"material": "amorphous B₀.₈Sn₀.₂O₁.₆ on 4H-SiC", "family": "amorphous insulators on GaN and silicon carbide", "design": {"channel": "4H-SiC", "host": "B", "guest": "Sn", "share": 0.2, "nitrogen": 0}, "what": "one periodic stack of amorphous B₀.₈Sn₀.₂O₁.₆ and 4H-SiC(0001), with two interfaces", "formula": "Sn9B36C120H24O84Si120", "method": "Quenched from the melt with the learned potential PET-MAD, and partly relaxed in r²SCAN with the channel's inner planes held. The barriers use this stack's line-up, HSE06 edges for the channel, and dielectric-dependent PBE0 edges for the vibrating glass. The channel is two mirrored halves, whose backs are capped with hydrogen and face each other across a gap.", "check_against_measurements": {"summary": "Barriers for holes were compared with 18 photoemission values from three groups, mostly of simple oxides on GaN. A change of insulator within one group's values was 0.63 eV off, against 1.03 eV for predicting no change, but among the metal oxides alone it was hardly better than predicting no change. Barriers for electrons failed the same check (1.6 eV off, no better than no change), and oxynitrides, the interface's own dipole and the other properties are unchecked.", "properties": {"barrier for holes": {"bar": "missed, with an error in a change of 0.63 eV, where 0.5 was allowed and predicting no change gives 1.03", "least_change_taken_as_resolved": "0.65 eV"}}, "failed": {"barrier for electrons": "an error in a change of 1.63 eV, against a bar of 0.50 and 1.60 for predicting no change"}}, "known_limit": "Against 12 measured cases on GaN and SiC, ten of this method's conduction edges were within about 0.8 eV, as often high as low. MgO's was about 3 eV too low, and that of an oxide of Al and Ti 1.5 eV too high. So a change in the barrier for electrons between insulators was no better than predicting none.", "caveats": ["By our own rule, a cell is partly crystallised if its cations' strongest Bragg peak is over half a perfect crystal's. Glassy ones have 0.15 to 0.4 of it, and some lie between.", "The hybrid's gaps of these glasses can miss those of real films by about 2 eV either way. Silica's is 9.9 eV against a measured 8.9 (Afanas'ev and Stesmans, 2000), and MgO's barriers on GaN are 2.3 eV for holes and 0.1 for electrons, against a measured 1.2 and 2.8 (Supardan and colleagues, 2019)."], "quench_ps": 13.8, "partly_crystallised": false, "strongest_bragg_peak_of_the_cations": 0.146, "barriers_ev": {"electrons": null, "holes": null}, "r2scan_gap_at_one_k_point_ev": 0.004, "largest_force_left_ev_angstrom": 0.138, "structure_from_learned_potential": {"lattice_angstrom": [[9.228, 5.328, 0.0], [-9.228, 5.328, 0.0], [0.0, 0.0, 47.649]], "sites_fractional": [["Si", 0.0038, 0.5012, 0.5747], ["Si", 0.1678, 0.8368, 0.5778], ["Si", 0.0052, 0.0076, 0.5745], ["Si", 0.1625, 0.3384, 0.5747], ["Si", 0.3381, 0.6715, 0.5742], ["Si", 0.3276, 0.1666, 0.5751], ["Si", 0.4983, 0.5017, 0.5762], ["Si", 0.672, 0.8326, 0.5753], ["Si", 0.4962, 0.9929, 0.5747], ["Si", 0.6667, 0.3288, 0.5754], ["Si", 0.8321, 0.6712, 0.5752], ["Si", 0.8284, 0.169, 0.5752], ["C", 0.1687, 0.6704, 0.5622], ["C", 0.3327, 0.0012, 0.5623], ["C", 0.1673, 0.1737, 0.5608], ["C", 0.3329, 0.5016, 0.562], ["C", 0.5058, 0.8336, 0.5609], ["C", 0.4999, 0.3339, 0.5636], ["C", 0.6646, 0.6648, 0.5612], ["C", 0.8351, 0.0036, 0.5626], ["C", 0.6616, 0.1625, 0.5611], ["C", 0.834, 0.5019, 0.5634], ["C", 0.0013, 0.8364, 0.5623], ["C", 0.9957, 0.3327, 0.5608], ["Si", 0.1669, 0.6678, 0.5227], ["Si", 0.3328, 0.9999, 0.5228], ["Si", 0.1667, 0.168, 0.522], ["Si", 0.3334, 0.5003, 0.5225], ["Si", 0.5014, 0.8334, 0.522], ["Si", 0.4999, 0.3334, 0.5231], ["Si", 0.6658, 0.6661, 0.5222], ["Si", 0.8336, 0.0008, 0.5227], ["Si", 0.6654, 0.1655, 0.5221], ["Si", 0.8336, 0.5005, 0.523], ["Si", 0.0007, 0.8338, 0.5228], ["Si", 0.9991, 0.3328, 0.522], ["C", 0.1667, 0.5, 0.5092], ["C", 0.3333, 0.8333, 0.5092], ["C", 0.1667, 1.0, 0.5092], ["C", 0.3333, 0.3333, 0.5092], ["C", 0.5, 0.6667, 0.5092], ["C", 0.5, 0.1667, 0.5092], ["C", 0.6667, 0.5, 0.5092], ["C", 0.8333, 0.8333, 0.5092], ["C", 0.6667, 1.0, 0.5092], ["C", 0.8333, 0.3333, 0.5092], ["C", 0.0, 0.6667, 0.5092], ["C", 0.0, 0.1667, 0.5092], ["Si", 0.1667, 0.5, 0.4694], ["Si", 0.3333, 0.8333, 0.4694], ["Si", 0.1667, 1.0, 0.4694], ["Si", 0.3333, 0.3333, 0.4694], ["Si", 0.5, 0.6667, 0.4694], ["Si", 0.5, 0.1667, 0.4694], ["Si", 0.6667, 0.5, 0.4694], ["Si", 0.8333, 0.8333, 0.4694], ["Si", 0.6667, 1.0, 0.4694], ["Si", 0.8333, 0.3333, 0.4694], ["Si", 0.0, 0.6667, 0.4694], ["Si", 0.0, 0.1667, 0.4694], ["C", 0.1667, 0.6667, 0.4562], ["C", 0.3333, 0.0, 0.4562], ["C", 0.1667, 0.1667, 0.4562], ["C", 0.3333, 0.5, 0.4562], ["C", 0.5, 0.8333, 0.4562], ["C", 0.5, 0.3333, 0.4562], ["C", 0.6667, 0.6667, 0.4562], ["C", 0.8333, 0.0, 0.4562], ["C", 0.6667, 0.1667, 0.4562], ["C", 0.8333, 0.5, 0.4562], ["C", 0.0, 0.8333, 0.4562], ["C", 0.0, 0.3333, 0.4562], ["Si", 0.1667, 0.6667, 0.4166], ["Si", 0.3333, 0.0, 0.4166], ["Si", 0.1667, 0.1667, 0.4166], ["Si", 0.3333, 0.5, 0.4166], ["Si", 0.5, 0.8333, 0.4166], ["Si", 0.5, 0.3333, 0.4166], ["Si", 0.6667, 0.6667, 0.4166], ["Si", 0.8333, 0.0, 0.4166], ["Si", 0.6667, 0.1667, 0.4166], ["Si", 0.8333, 0.5, 0.4166], ["Si", 0.0, 0.8333, 0.4166], ["Si", 0.0, 0.3333, 0.4166], ["C", 1.0, 0.5, 0.4035], ["C", 0.1667, 0.8333, 0.4035], ["C", 0.0, 0.0, 0.4035], ["C", 0.1667, 0.3333, 0.4035], ["C", 0.3333, 0.6667, 0.4035], ["C", 0.3333, 0.1667, 0.4035], ["C", 0.5, 0.5, 0.4035], ["C", 0.6667, 0.8333, 0.4035], ["C", 0.5, 1.0, 0.4035], ["C", 0.6667, 0.3333, 0.4035], ["C", 0.8333, 0.6667, 0.4035], ["C", 0.8333, 0.1667, 0.4035], ["Si", 1.0, 0.5, 0.3638], ["Si", 0.1667, 0.8333, 0.3638], ["Si", 0.0, 0.0, 0.3638], ["Si", 0.1667, 0.3333, 0.3638], ["Si", 0.3333, 0.6667, 0.3638], ["Si", 0.3333, 0.1667, 0.3638], ["Si", 0.5, 0.5, 0.3638], ["Si", 0.6667, 0.8333, 0.3638], ["Si", 0.5, 1.0, 0.3638], ["Si", 0.6667, 0.3333, 0.3638], ["Si", 0.8333, 0.6667, 0.3638], ["Si", 0.8333, 0.1667, 0.3638], ["C", 0.1667, 0.6667, 0.3505], ["C", 0.3333, 0.0, 0.3505], ["C", 0.1667, 0.1667, 0.3505], ["C", 0.3333, 0.5, 0.3505], ["C", 0.5, 0.8333, 0.3505], ["C", 0.5, 0.3333, 0.3505], ["C", 0.6667, 0.6667, 0.3505], ["C", 0.8333, 0.0, 0.3505], ["C", 0.6667, 0.1667, 0.3505], ["C", 0.8333, 0.5, 0.3505], ["C", 0.0, 0.8333, 0.3505], ["C", 0.0, 0.3333, 0.3505], ["H", 0.1667, 0.6667, 0.3281], ["H", 0.3333, 0.0, 0.3281], ["H", 0.1667, 0.1667, 0.3281], ["H", 0.3333, 0.5, 0.3281], ["H", 0.5, 0.8333, 0.3281], ["H", 0.5, 0.3333, 0.3281], ["H", 0.6667, 0.6667, 0.3281], ["H", 0.8333, 0.0, 0.3281], ["H", 0.6667, 0.1667, 0.3281], ["H", 0.8333, 0.5, 0.3281], ["H", 0.0, 0.8333, 0.3281], ["H", 0.0, 0.3333, 0.3281], ["Si", 0.9874, 0.5, 0.998], ["Si", 0.1688, 0.8382, 0.9986], ["Si", 0.9982, 0.0045, 0.9994], ["Si", 0.1695, 0.3414, 0.9994], ["Si", 0.3266, 0.6607, 0.9994], ["Si", 0.3427, 0.175, 0.9974], ["Si", 0.5014, 0.5019, 0.0004], ["Si", 0.6652, 0.8333, 0.0004], ["Si", 0.4998, 0.9987, 0.9993], ["Si", 0.6682, 0.3364, 0.0033], ["Si", 0.8322, 0.6642, 0.0006], ["Si", 0.8369, 0.1654, 0.9992], ["C", 0.1615, 0.6662, 0.0116], ["C", 0.3353, 0.0041, 0.0122], ["C", 0.17, 0.1714, 0.0111], ["C", 0.3345, 0.5018, 0.0139], ["C", 0.4949, 0.8298, 0.0126], ["C", 0.5007, 0.3357, 0.0144], ["C", 0.6673, 0.6687, 0.0135], ["C", 0.8318, 0.9999, 0.0139], ["C", 0.6682, 0.1652, 0.0124], ["C", 0.8325, 0.5015, 0.0158], ["C", 0.0006, 0.8371, 0.0119], ["C", 0.9992, 0.3367, 0.0121], ["Si", 0.1652, 0.6663, 0.0519], ["Si", 0.3337, 0.001, 0.0521], ["Si", 0.1678, 0.1678, 0.0518], ["Si", 0.3335, 0.5003, 0.0529], ["Si", 0.4985, 0.8323, 0.0524], ["Si", 0.4994, 0.3335, 0.0531], ["Si", 0.6668, 0.6669, 0.0528], ["Si", 0.8332, 1.0, 0.0529], ["Si", 0.6671, 0.1658, 0.0525], ["Si", 0.8339, 0.5005, 0.0538], ["Si", 0.0003, 0.8342, 0.0521], ["Si", 0.9997, 0.3343, 0.0521], ["C", 0.1667, 0.5, 0.0659], ["C", 0.3333, 0.8333, 0.0659], ["C", 0.1667, 1.0, 0.0659], ["C", 0.3333, 0.3333, 0.0659], ["C", 0.5, 0.6667, 0.0659], ["C", 0.5, 0.1667, 0.0659], ["C", 0.6667, 0.5, 0.0659], ["C", 0.8333, 0.8333, 0.0659], ["C", 0.6667, 1.0, 0.0659], ["C", 0.8333, 0.3333, 0.0659], ["C", 0.0, 0.6667, 0.0659], ["C", 0.0, 0.1667, 0.0659], ["Si", 0.1667, 0.5, 0.1057], ["Si", 0.3333, 0.8333, 0.1057], ["Si", 0.1667, 1.0, 0.1057], ["Si", 0.3333, 0.3333, 0.1057], ["Si", 0.5, 0.6667, 0.1057], ["Si", 0.5, 0.1667, 0.1057], ["Si", 0.6667, 0.5, 0.1057], ["Si", 0.8333, 0.8333, 0.1057], ["Si", 0.6667, 1.0, 0.1057], ["Si", 0.8333, 0.3333, 0.1057], ["Si", 0.0, 0.6667, 0.1057], ["Si", 0.0, 0.1667, 0.1057], ["C", 0.1667, 0.6667, 0.1189], ["C", 0.3333, 0.0, 0.1189], ["C", 0.1667, 0.1667, 0.1189], ["C", 0.3333, 0.5, 0.1189], ["C", 0.5, 0.8333, 0.1189], ["C", 0.5, 0.3333, 0.1189], ["C", 0.6667, 0.6667, 0.1189], ["C", 0.8333, 0.0, 0.1189], ["C", 0.6667, 0.1667, 0.1189], ["C", 0.8333, 0.5, 0.1189], ["C", 0.0, 0.8333, 0.1189], ["C", 0.0, 0.3333, 0.1189], ["Si", 0.1667, 0.6667, 0.1585], ["Si", 0.3333, 0.0, 0.1585], ["Si", 0.1667, 0.1667, 0.1585], ["Si", 0.3333, 0.5, 0.1585], ["Si", 0.5, 0.8333, 0.1585], ["Si", 0.5, 0.3333, 0.1585], ["Si", 0.6667, 0.6667, 0.1585], ["Si", 0.8333, 0.0, 0.1585], ["Si", 0.6667, 0.1667, 0.1585], ["Si", 0.8333, 0.5, 0.1585], ["Si", 0.0, 0.8333, 0.1585], ["Si", 0.0, 0.3333, 0.1585], ["C", 1.0, 0.5, 0.1716], ["C", 0.1667, 0.8333, 0.1716], ["C", 0.0, 0.0, 0.1716], ["C", 0.1667, 0.3333, 0.1716], ["C", 0.3333, 0.6667, 0.1716], ["C", 0.3333, 0.1667, 0.1716], ["C", 0.5, 0.5, 0.1716], ["C", 0.6667, 0.8333, 0.1716], ["C", 0.5, 1.0, 0.1716], ["C", 0.6667, 0.3333, 0.1716], ["C", 0.8333, 0.6667, 0.1716], ["C", 0.8333, 0.1667, 0.1716], ["Si", 1.0, 0.5, 0.2114], ["Si", 0.1667, 0.8333, 0.2114], ["Si", 0.0, 0.0, 0.2114], ["Si", 0.1667, 0.3333, 0.2114], ["Si", 0.3333, 0.6667, 0.2114], ["Si", 0.3333, 0.1667, 0.2114], ["Si", 0.5, 0.5, 0.2114], ["Si", 0.6667, 0.8333, 0.2114], ["Si", 0.5, 1.0, 0.2114], ["Si", 0.6667, 0.3333, 0.2114], ["Si", 0.8333, 0.6667, 0.2114], ["Si", 0.8333, 0.1667, 0.2114], ["C", 0.1667, 0.6667, 0.2246], ["C", 0.3333, 0.0, 0.2246], ["C", 0.1667, 0.1667, 0.2246], ["C", 0.3333, 0.5, 0.2246], ["C", 0.5, 0.8333, 0.2246], ["C", 0.5, 0.3333, 0.2246], ["C", 0.6667, 0.6667, 0.2246], ["C", 0.8333, 0.0, 0.2246], ["C", 0.6667, 0.1667, 0.2246], ["C", 0.8333, 0.5, 0.2246], ["C", 0.0, 0.8333, 0.2246], ["C", 0.0, 0.3333, 0.2246], ["H", 0.1667, 0.6667, 0.2471], ["H", 0.3333, 0.0, 0.2471], ["H", 0.1667, 0.1667, 0.2471], ["H", 0.3333, 0.5, 0.2471], ["H", 0.5, 0.8333, 0.2471], ["H", 0.5, 0.3333, 0.2471], ["H", 0.6667, 0.6667, 0.2471], ["H", 0.8333, 0.0, 0.2471], ["H", 0.6667, 0.1667, 0.2471], ["H", 0.8333, 0.5, 0.2471], ["H", 0.0, 0.8333, 0.2471], ["H", 0.0, 0.3333, 0.2471], ["O", 0.0192, 0.4898, 0.6085], ["O", 0.5354, 0.8589, 0.9279], ["O", 0.2942, 0.1573, 0.6086], ["B", 0.4846, 0.5593, 0.6859], ["O", 0.848, 0.0155, 0.6652], ["O", 0.5501, 0.409, 0.6477], ["O", 0.8554, 0.2645, 0.7405], ["O", 0.8403, 0.8525, 0.6988], ["B", 0.6158, 0.8039, 0.9398], ["O", 0.7024, 0.4084, 0.8194], ["O", 0.1678, 0.4922, 0.9248], ["O", 0.0504, 0.5808, 0.7544], ["B", 0.3819, 0.343, 0.7808], ["O", 0.6494, 0.7159, 0.9255], ["B", 0.747, 0.1491, 0.7265], ["Sn", 0.8034, 0.8703, 0.7707], ["O", 0.8099, 0.1795, 0.6091], ["O", 0.3024, 0.6327, 0.965], ["O", 0.9661, 0.4029, 0.8939], ["O", 0.4761, 0.9658, 0.7803], ["O", 0.4722, 0.3178, 0.7984], ["O", 0.4985, 0.5007, 0.9666], ["O", 0.1749, 0.8464, 0.6112], ["O", 0.3138, 0.9209, 0.8167], ["O", 0.0829, 0.6468, 0.908], ["B", 0.4734, 0.4071, 0.8805], ["O", 0.1084, 0.869, 0.919], ["B", 0.8788, 0.1131, 0.6869], ["O", 0.346, 0.9109, 0.9267], ["O", 0.3581, 0.8146, 0.6489], ["O", 0.827, 0.635, 0.9674], ["B", 0.0974, 0.3409, 0.7023], ["O", 0.6828, 0.3573, 0.9694], ["O", 0.1502, 0.3574, 0.6086], ["O", 0.7955, 0.7799, 0.6511], ["O", 0.1157, 0.4064, 0.7706], ["O", 0.6825, 0.1829, 0.6497], ["B", 0.5536, 0.5958, 0.781], ["B", 0.1595, 0.0766, 0.6225], ["O", 0.2567, 0.9797, 0.7727], ["B", 0.0851, 0.1749, 0.8373], ["O", 0.4377, 0.3467, 0.9066], ["O", 0.6329, 0.3176, 0.6834], ["B", 0.667, 0.9474, 0.8709], ["O", 0.06, 0.2131, 0.8625], ["Sn", 0.4776, 0.021, 0.8423], ["O", 0.6732, 0.3041, 0.6089], ["B", 0.4617, 0.9184, 0.9405], ["O", 0.4912, 0.5117, 0.61], ["B", 0.9323, 0.0972, 0.9512], ["Sn", 0.122, 0.0446, 0.788], ["O", 0.8938, 0.6581, 0.7024], ["B", 0.2153, 0.5007, 0.9515], ["O", 0.0458, 0.4368, 0.6979], ["B", 0.3201, 0.1917, 0.8522], ["O", 0.9875, 0.0223, 0.9655], ["O", 0.8361, 0.7478, 0.7425], ["Sn", 0.9363, 0.2219, 0.7778], ["B", 0.069, 0.5136, 0.9095], ["O", 0.3849, 0.1174, 0.8608], ["O", 0.1257, 0.8269, 0.685], ["B", 0.5827, 0.407, 0.6759], ["O", 0.3564, 0.6935, 0.6079], ["B", 0.0322, 0.7419, 0.9043], ["Sn", 0.9269, 0.2049, 0.8912], ["B", 0.1409, 0.5259, 0.7558], ["O", 0.9234, 0.7198, 0.8864], ["B", 0.5806, 0.1936, 0.6664], ["O", 0.4321, 0.4803, 0.7703], ["O", 0.27, 0.6001, 0.7403], ["B", 0.8582, 0.7546, 0.7147], ["B", 0.3145, 0.5393, 0.7211], ["O", 0.7637, 0.1101, 0.7001], ["B", 0.8297, 0.8835, 0.6714], ["O", 0.7252, 0.0899, 0.8793], ["O", 0.1789, 0.8486, 0.9649], ["O", 0.8211, 0.6886, 0.6089], ["O", 0.2508, 0.2396, 0.7738], ["O", 0.5323, 0.8865, 0.8585], ["B", 0.0441, 0.4857, 0.6717], ["O", 0.1933, 0.1325, 0.8349], ["O", 0.5066, 0.9924, 0.9654], ["B", 0.4985, 0.4949, 0.6385], ["O", 0.1581, 0.0411, 0.6492], ["B", 0.3997, 0.8219, 0.6224], ["O", 0.6372, 0.5722, 0.8004], ["O", 0.9464, 0.4948, 0.9643], ["O", 0.4816, 0.958, 0.6085], ["O", 0.44, 0.0982, 0.6674], ["O", 0.0867, 0.4249, 0.6507], ["B", 0.6032, 0.4333, 0.8068], ["B", 0.6016, 0.0165, 0.7661], ["Sn", 0.2592, 0.9285, 0.6539], ["O", 0.9405, 0.8695, 0.7986], ["O", 0.4607, 0.5677, 0.6573], ["O", 0.7468, 0.8798, 0.8729], ["O", 0.0288, 0.0285, 0.6082], ["B", 0.0108, 0.6922, 0.6853], ["O", 0.3743, 0.3329, 0.8593], ["B", 0.7321, 0.2983, 0.8141], ["O", 0.2312, 0.3931, 0.7133], ["Sn", 0.5369, 0.3724, 0.9422], ["O", 0.3742, 0.1959, 0.9637], ["O", 0.0198, 0.2012, 0.6938], ["Sn", 0.7378, 0.7083, 0.8907], ["B", 0.2135, 0.8791, 0.9371], ["O", 0.5951, 0.7311, 0.7724], ["O", 0.018, 0.1631, 0.8124], ["O", 0.6972, 0.827, 0.6093], ["O", 0.4379, 0.6197, 0.7054], ["B", 0.3456, 0.9543, 0.7887], ["O", 0.5913, 0.5334, 0.8725], ["O", 0.857, 0.155, 0.965], ["B", 0.0864, 0.4261, 0.6226], ["O", 0.5599, 0.4919, 0.6943], ["O", 0.7253, 0.0236, 0.7787], ["B", 0.7207, 0.2211, 0.6231], ["O", 0.6625, 0.1669, 0.8263], ["Sn", 0.8358, 0.4668, 0.7539], ["B", 0.7733, 0.7706, 0.6231], ["O", 0.974, 0.067, 0.7596], ["O", 0.1746, 0.3713, 0.9653], ["O", 0.6658, 0.8398, 0.9668], ["O", 0.7495, 0.481, 0.9282], ["O", 0.8399, 0.331, 0.7948], ["O", 0.6142, 0.0641, 0.739], ["O", 0.9507, 0.1057, 0.9231], ["B", 0.8156, 0.5044, 0.9552], ["O", 0.0059, 0.5871, 0.6672]]}, "structure_after_r2scan": {"lattice_angstrom": [[9.228, 5.328, 0.0], [-9.228, 5.328, 0.0], [0.0, 0.0, 47.649]], "sites_fractional": [["Si", 0.0054, 0.4997, 0.5753], ["Si", 0.1689, 0.8357, 0.5779], ["Si", 0.006, 0.0063, 0.5748], ["Si", 0.164, 0.3361, 0.5743], ["Si", 0.3391, 0.6702, 0.5744], ["Si", 0.3288, 0.1657, 0.5752], ["Si", 0.4992, 0.5001, 0.5764], ["Si", 0.6728, 0.832, 0.5755], ["Si", 0.4972, 0.9921, 0.5747], ["Si", 0.668, 0.3275, 0.576], ["Si", 0.8332, 0.6705, 0.5756], ["Si", 0.8301, 0.1676, 0.5751], ["C", 0.1688, 0.6685, 0.5624], ["C", 0.3331, 0.9998, 0.5623], ["C", 0.1676, 0.1714, 0.5607], ["C", 0.3336, 0.5001, 0.562], ["C", 0.5061, 0.8321, 0.561], ["C", 0.5007, 0.3322, 0.5638], ["C", 0.6648, 0.6634, 0.5615], ["C", 0.8354, 0.0019, 0.5627], ["C", 0.6622, 0.161, 0.5612], ["C", 0.8347, 0.5005, 0.564], ["C", 0.0013, 0.8347, 0.5625], ["C", 0.9963, 0.3311, 0.5608], ["Si", 0.1673, 0.6678, 0.5229], ["Si", 0.3334, 0.0001, 0.5228], ["Si", 0.167, 0.168, 0.522], ["Si", 0.3339, 0.5005, 0.5225], ["Si", 0.502, 0.8336, 0.5221], ["Si", 0.5005, 0.3333, 0.5232], ["Si", 0.6662, 0.6662, 0.5224], ["Si", 0.834, 0.0009, 0.5228], ["Si", 0.6658, 0.1656, 0.5223], ["Si", 0.834, 0.5006, 0.5233], ["Si", 0.0011, 0.8339, 0.5229], ["Si", 0.9994, 0.3329, 0.522], ["C", 0.1667, 0.5, 0.5092], ["C", 0.3333, 0.8333, 0.5092], ["C", 0.1667, 1.0, 0.5092], ["C", 0.3333, 0.3333, 0.5092], ["C", 0.5, 0.6667, 0.5092], ["C", 0.5, 0.1667, 0.5092], ["C", 0.6667, 0.5, 0.5092], ["C", 0.8333, 0.8333, 0.5092], ["C", 0.6667, 1.0, 0.5092], ["C", 0.8333, 0.3333, 0.5092], ["C", 0.0, 0.6667, 0.5092], ["C", 0.0, 0.1667, 0.5092], ["Si", 0.1667, 0.5, 0.4694], ["Si", 0.3333, 0.8333, 0.4694], ["Si", 0.1667, 1.0, 0.4694], ["Si", 0.3333, 0.3333, 0.4694], ["Si", 0.5, 0.6667, 0.4694], ["Si", 0.5, 0.1667, 0.4694], ["Si", 0.6667, 0.5, 0.4694], ["Si", 0.8333, 0.8333, 0.4694], ["Si", 0.6667, 1.0, 0.4694], ["Si", 0.8333, 0.3333, 0.4694], ["Si", 0.0, 0.6667, 0.4694], ["Si", 0.0, 0.1667, 0.4694], ["C", 0.1667, 0.6667, 0.4562], ["C", 0.3333, 0.0, 0.4562], ["C", 0.1667, 0.1667, 0.4562], ["C", 0.3333, 0.5, 0.4562], ["C", 0.5, 0.8333, 0.4562], ["C", 0.5, 0.3333, 0.4562], ["C", 0.6667, 0.6667, 0.4562], ["C", 0.8333, 0.0, 0.4562], ["C", 0.6667, 0.1667, 0.4562], ["C", 0.8333, 0.5, 0.4562], ["C", 0.0, 0.8333, 0.4562], ["C", 0.0, 0.3333, 0.4562], ["Si", 0.1667, 0.6667, 0.4166], ["Si", 0.3333, 0.0, 0.4166], ["Si", 0.1667, 0.1667, 0.4166], ["Si", 0.3333, 0.5, 0.4166], ["Si", 0.5, 0.8333, 0.4166], ["Si", 0.5, 0.3333, 0.4166], ["Si", 0.6667, 0.6667, 0.4166], ["Si", 0.8333, 0.0, 0.4166], ["Si", 0.6667, 0.1667, 0.4166], ["Si", 0.8333, 0.5, 0.4166], ["Si", 0.0, 0.8333, 0.4166], ["Si", 0.0, 0.3333, 0.4166], ["C", 1.0, 0.5, 0.4035], ["C", 0.1667, 0.8333, 0.4035], ["C", 0.0, 0.0, 0.4035], ["C", 0.1667, 0.3333, 0.4035], ["C", 0.3333, 0.6667, 0.4035], ["C", 0.3333, 0.1667, 0.4035], ["C", 0.5, 0.5, 0.4035], ["C", 0.6667, 0.8333, 0.4035], ["C", 0.5, 1.0, 0.4035], ["C", 0.6667, 0.3333, 0.4035], ["C", 0.8333, 0.6667, 0.4035], ["C", 0.8333, 0.1667, 0.4035], ["Si", 1.0, 0.5, 0.3638], ["Si", 0.1667, 0.8333, 0.3638], ["Si", 0.0, 0.0, 0.3638], ["Si", 0.1667, 0.3333, 0.3638], ["Si", 0.3333, 0.6667, 0.3638], ["Si", 0.3333, 0.1667, 0.3638], ["Si", 0.5, 0.5, 0.3638], ["Si", 0.6667, 0.8333, 0.3638], ["Si", 0.5, 1.0, 0.3638], ["Si", 0.6667, 0.3333, 0.3638], ["Si", 0.8333, 0.6667, 0.3638], ["Si", 0.8333, 0.1667, 0.3638], ["C", 0.1667, 0.6667, 0.3505], ["C", 0.3333, 0.0, 0.3505], ["C", 0.1667, 0.1667, 0.3505], ["C", 0.3333, 0.5, 0.3505], ["C", 0.5, 0.8333, 0.3505], ["C", 0.5, 0.3333, 0.3505], ["C", 0.6667, 0.6667, 0.3505], ["C", 0.8333, 0.0, 0.3505], ["C", 0.6667, 0.1667, 0.3505], ["C", 0.8333, 0.5, 0.3505], ["C", 0.0, 0.8333, 0.3505], ["C", 0.0, 0.3333, 0.3505], ["H", 0.1667, 0.6667, 0.3281], ["H", 0.3333, 0.0, 0.3281], ["H", 0.1667, 0.1667, 0.3281], ["H", 0.3333, 0.5, 0.3281], ["H", 0.5, 0.8333, 0.3281], ["H", 0.5, 0.3333, 0.3281], ["H", 0.6667, 0.6667, 0.3281], ["H", 0.8333, 0.0, 0.3281], ["H", 0.6667, 0.1667, 0.3281], ["H", 0.8333, 0.5, 0.3281], ["H", 0.0, 0.8333, 0.3281], ["H", 0.0, 0.3333, 0.3281], ["Si", 0.9877, 0.5004, 0.9977], ["Si", 0.1683, 0.8362, 0.999], ["Si", 0.9984, 0.0028, 0.0001], ["Si", 0.1688, 0.3388, 0.9999], ["Si", 0.3254, 0.6581, 0.9993], ["Si", 0.341, 0.1719, 0.9981], ["Si", 0.4996, 0.5, 0.0008], ["Si", 0.6657, 0.8316, 0.0001], ["Si", 0.4995, 0.9969, 0.9988], ["Si", 0.6678, 0.3359, 0.0026], ["Si", 0.8321, 0.6653, 0.0011], ["Si", 0.8372, 0.164, 0.999], ["C", 0.161, 0.6646, 0.0117], ["C", 0.3346, 0.0014, 0.0124], ["C", 0.1691, 0.1693, 0.0118], ["C", 0.3332, 0.4999, 0.0142], ["C", 0.4946, 0.8279, 0.0122], ["C", 0.5003, 0.3338, 0.0144], ["C", 0.6659, 0.6667, 0.0137], ["C", 0.8306, 0.9978, 0.0141], ["C", 0.6675, 0.1644, 0.0118], ["C", 0.8314, 0.5001, 0.0155], ["C", 0.0005, 0.8356, 0.0123], ["C", 0.9982, 0.3357, 0.012], ["Si", 0.1654, 0.6661, 0.0519], ["Si", 0.334, 0.0008, 0.0521], ["Si", 0.168, 0.1677, 0.052], ["Si", 0.3337, 0.5004, 0.053], ["Si", 0.4987, 0.832, 0.0522], ["Si", 0.4999, 0.3336, 0.0531], ["Si", 0.6668, 0.6669, 0.0529], ["Si", 0.833, 0.9998, 0.0529], ["Si", 0.6673, 0.1661, 0.0522], ["Si", 0.8339, 0.5004, 0.0536], ["Si", 0.0005, 0.8342, 0.0523], ["Si", 0.9998, 0.3345, 0.052], ["C", 0.1667, 0.5, 0.0659], ["C", 0.3333, 0.8333, 0.0659], ["C", 0.1667, 1.0, 0.0659], ["C", 0.3333, 0.3333, 0.0659], ["C", 0.5, 0.6667, 0.0659], ["C", 0.5, 0.1667, 0.0659], ["C", 0.6667, 0.5, 0.0659], ["C", 0.8333, 0.8333, 0.0659], ["C", 0.6667, 1.0, 0.0659], ["C", 0.8333, 0.3333, 0.0659], ["C", 0.0, 0.6667, 0.0659], ["C", 0.0, 0.1667, 0.0659], ["Si", 0.1667, 0.5, 0.1057], ["Si", 0.3333, 0.8333, 0.1057], ["Si", 0.1667, 1.0, 0.1057], ["Si", 0.3333, 0.3333, 0.1057], ["Si", 0.5, 0.6667, 0.1057], ["Si", 0.5, 0.1667, 0.1057], ["Si", 0.6667, 0.5, 0.1057], ["Si", 0.8333, 0.8333, 0.1057], ["Si", 0.6667, 1.0, 0.1057], ["Si", 0.8333, 0.3333, 0.1057], ["Si", 0.0, 0.6667, 0.1057], ["Si", 0.0, 0.1667, 0.1057], ["C", 0.1667, 0.6667, 0.1189], ["C", 0.3333, 0.0, 0.1189], ["C", 0.1667, 0.1667, 0.1189], ["C", 0.3333, 0.5, 0.1189], ["C", 0.5, 0.8333, 0.1189], ["C", 0.5, 0.3333, 0.1189], ["C", 0.6667, 0.6667, 0.1189], ["C", 0.8333, 0.0, 0.1189], ["C", 0.6667, 0.1667, 0.1189], ["C", 0.8333, 0.5, 0.1189], ["C", 0.0, 0.8333, 0.1189], ["C", 0.0, 0.3333, 0.1189], ["Si", 0.1667, 0.6667, 0.1585], ["Si", 0.3333, 0.0, 0.1585], ["Si", 0.1667, 0.1667, 0.1585], ["Si", 0.3333, 0.5, 0.1585], ["Si", 0.5, 0.8333, 0.1585], ["Si", 0.5, 0.3333, 0.1585], ["Si", 0.6667, 0.6667, 0.1585], ["Si", 0.8333, 0.0, 0.1585], ["Si", 0.6667, 0.1667, 0.1585], ["Si", 0.8333, 0.5, 0.1585], ["Si", 0.0, 0.8333, 0.1585], ["Si", 0.0, 0.3333, 0.1585], ["C", 1.0, 0.5, 0.1716], ["C", 0.1667, 0.8333, 0.1716], ["C", 0.0, 0.0, 0.1716], ["C", 0.1667, 0.3333, 0.1716], ["C", 0.3333, 0.6667, 0.1716], ["C", 0.3333, 0.1667, 0.1716], ["C", 0.5, 0.5, 0.1716], ["C", 0.6667, 0.8333, 0.1716], ["C", 0.5, 1.0, 0.1716], ["C", 0.6667, 0.3333, 0.1716], ["C", 0.8333, 0.6667, 0.1716], ["C", 0.8333, 0.1667, 0.1716], ["Si", 1.0, 0.5, 0.2114], ["Si", 0.1667, 0.8333, 0.2114], ["Si", 0.0, 0.0, 0.2114], ["Si", 0.1667, 0.3333, 0.2114], ["Si", 0.3333, 0.6667, 0.2114], ["Si", 0.3333, 0.1667, 0.2114], ["Si", 0.5, 0.5, 0.2114], ["Si", 0.6667, 0.8333, 0.2114], ["Si", 0.5, 1.0, 0.2114], ["Si", 0.6667, 0.3333, 0.2114], ["Si", 0.8333, 0.6667, 0.2114], ["Si", 0.8333, 0.1667, 0.2114], ["C", 0.1667, 0.6667, 0.2246], ["C", 0.3333, 0.0, 0.2246], ["C", 0.1667, 0.1667, 0.2246], ["C", 0.3333, 0.5, 0.2246], ["C", 0.5, 0.8333, 0.2246], ["C", 0.5, 0.3333, 0.2246], ["C", 0.6667, 0.6667, 0.2246], ["C", 0.8333, 0.0, 0.2246], ["C", 0.6667, 0.1667, 0.2246], ["C", 0.8333, 0.5, 0.2246], ["C", 0.0, 0.8333, 0.2246], ["C", 0.0, 0.3333, 0.2246], ["H", 0.1667, 0.6667, 0.2471], ["H", 0.3333, 0.0, 0.2471], ["H", 0.1667, 0.1667, 0.2471], ["H", 0.3333, 0.5, 0.2471], ["H", 0.5, 0.8333, 0.2471], ["H", 0.5, 0.3333, 0.2471], ["H", 0.6667, 0.6667, 0.2471], ["H", 0.8333, 0.0, 0.2471], ["H", 0.6667, 0.1667, 0.2471], ["H", 0.8333, 0.5, 0.2471], ["H", 0.0, 0.8333, 0.2471], ["H", 0.0, 0.3333, 0.2471], ["O", 0.0234, 0.4849, 0.6089], ["O", 0.5332, 0.846, 0.9287], ["O", 0.2946, 0.1552, 0.6088], ["B", 0.4894, 0.5522, 0.6858], ["O", 0.8493, 0.0066, 0.6687], ["O", 0.5576, 0.4073, 0.6474], ["O", 0.9105, 0.2598, 0.7443], ["O", 0.8288, 0.8293, 0.7004], ["B", 0.613, 0.7886, 0.94], ["O", 0.7454, 0.3584, 0.8252], ["O", 0.1849, 0.4783, 0.9237], ["O", 0.1053, 0.5651, 0.7669], ["B", 0.4252, 0.3122, 0.7891], ["O", 0.6331, 0.6909, 0.9261], ["B", 0.7841, 0.1543, 0.7317], ["Sn", 0.8475, 0.8376, 0.7728], ["O", 0.8125, 0.1761, 0.6092], ["O", 0.2992, 0.6252, 0.965], ["O", 0.9995, 0.3776, 0.8887], ["O", 0.5152, 0.9126, 0.7811], ["O", 0.5168, 0.2781, 0.8042], ["O", 0.491, 0.4947, 0.967], ["O", 0.1759, 0.8438, 0.6114], ["O", 0.352, 0.8997, 0.8156], ["O", 0.1078, 0.6251, 0.9013], ["B", 0.4799, 0.372, 0.881], ["O", 0.0955, 0.823, 0.9191], ["B", 0.8885, 0.1082, 0.6895], ["O", 0.3401, 0.8909, 0.9272], ["O", 0.3615, 0.8138, 0.649], ["O", 0.8273, 0.6396, 0.9677], ["B", 0.1099, 0.3399, 0.7032], ["O", 0.6824, 0.3622, 0.9683], ["O", 0.1508, 0.3492, 0.6082], ["O", 0.7885, 0.7736, 0.6518], ["O", 0.1599, 0.3769, 0.7768], ["O", 0.6844, 0.175, 0.6499], ["B", 0.6031, 0.5641, 0.7912], ["B", 0.1603, 0.0748, 0.6227], ["O", 0.3093, 0.9484, 0.77], ["B", 0.1066, 0.1221, 0.839], ["O", 0.4329, 0.3104, 0.9071], ["O", 0.6358, 0.311, 0.6832], ["B", 0.6852, 0.9049, 0.873], ["O", 0.0866, 0.1522, 0.8656], ["Sn", 0.5055, 0.9807, 0.8439], ["O", 0.6746, 0.2991, 0.6094], ["B", 0.46, 0.9067, 0.9408], ["O", 0.4918, 0.5073, 0.6102], ["B", 0.9338, 0.0922, 0.9516], ["Sn", 0.1739, 0.0027, 0.7885], ["O", 0.889, 0.639, 0.698], ["B", 0.2212, 0.492, 0.9511], ["O", 0.0676, 0.4422, 0.6981], ["B", 0.3458, 0.1499, 0.8525], ["O", 0.9887, 0.018, 0.9664], ["O", 0.8535, 0.7185, 0.7415], ["Sn", 0.9837, 0.1843, 0.7797], ["B", 0.0947, 0.4929, 0.9046], ["O", 0.4177, 0.0834, 0.862], ["O", 0.123, 0.8164, 0.6835], ["B", 0.5896, 0.4032, 0.6755], ["O", 0.3585, 0.6917, 0.6081], ["B", 0.0406, 0.7066, 0.901], ["Sn", 0.9465, 0.1742, 0.8879], ["B", 0.1911, 0.504, 0.7645], ["O", 0.9264, 0.6783, 0.8844], ["B", 0.5831, 0.1875, 0.6663], ["O", 0.472, 0.4537, 0.7823], ["O", 0.314, 0.5806, 0.7481], ["B", 0.8573, 0.7299, 0.7132], ["B", 0.3335, 0.5269, 0.7239], ["O", 0.779, 0.1061, 0.7053], ["B", 0.8235, 0.8707, 0.6734], ["O", 0.7427, 0.0541, 0.8779], ["O", 0.1774, 0.8434, 0.9654], ["O", 0.8222, 0.6893, 0.6094], ["O", 0.2935, 0.21, 0.781], ["O", 0.5474, 0.84, 0.8613], ["B", 0.0534, 0.4777, 0.6712], ["O", 0.2181, 0.0837, 0.8353], ["O", 0.5064, 0.9881, 0.965], ["B", 0.5007, 0.4892, 0.6384], ["O", 0.1602, 0.0391, 0.6494], ["B", 0.4026, 0.8204, 0.6224], ["O", 0.6903, 0.5309, 0.8077], ["O", 0.9451, 0.4988, 0.964], ["O", 0.4828, 0.9566, 0.6085], ["O", 0.4416, 0.0933, 0.6672], ["O", 0.0842, 0.4064, 0.6506], ["B", 0.6486, 0.3899, 0.8132], ["B", 0.6435, 0.994, 0.768], ["Sn", 0.2596, 0.9251, 0.6534], ["O", 0.9921, 0.8269, 0.7979], ["O", 0.4594, 0.5578, 0.6577], ["O", 0.7648, 0.8408, 0.8778], ["O", 0.0292, 0.0257, 0.6086], ["B", 0.0108, 0.6794, 0.6824], ["O", 0.3926, 0.2907, 0.8589], ["B", 0.7693, 0.2478, 0.8171], ["O", 0.2388, 0.3842, 0.716], ["Sn", 0.5266, 0.3653, 0.9431], ["O", 0.3724, 0.1895, 0.9645], ["O", 0.0304, 0.2002, 0.6946], ["Sn", 0.7452, 0.6626, 0.8966], ["B", 0.2064, 0.8548, 0.9372], ["O", 0.6475, 0.7012, 0.7837], ["O", 0.0311, 0.1157, 0.816], ["O", 0.6971, 0.8261, 0.6096], ["O", 0.4441, 0.611, 0.706], ["B", 0.3913, 0.9192, 0.7876], ["O", 0.5951, 0.5018, 0.8749], ["O", 0.8588, 0.1514, 0.9651], ["B", 0.0859, 0.4153, 0.6225], ["O", 0.5667, 0.4874, 0.6942], ["O", 0.7708, 0.9907, 0.775], ["B", 0.7226, 0.2157, 0.6232], ["O", 0.6877, 0.1085, 0.8244], ["Sn", 0.8904, 0.4397, 0.7651], ["B", 0.7718, 0.7689, 0.6235], ["O", 0.0259, 0.0344, 0.762], ["O", 0.1756, 0.3641, 0.9658], ["O", 0.6705, 0.8331, 0.9665], ["O", 0.7454, 0.4943, 0.9277], ["O", 0.8853, 0.2889, 0.7991], ["O", 0.658, 0.09, 0.7473], ["O", 0.9556, 0.0992, 0.924], ["B", 0.8156, 0.5123, 0.9552], ["O", 0.0155, 0.5774, 0.6652]]}, "definitions": "The barrier for holes is the channel's valence edge less the insulator's, and that for electrons is the insulator's conduction edge less the channel's. By our own rule, the glass's valence edge passes over one filled level for every 20 anions, which in oxides usually puts it 0.2 to 0.7 eV under the highest, and with nitrogen can put it further. Its conduction edge passes over up to as many empty levels that are spread over fewer than ten atoms.", "notes_on_the_results": {"why_null": "Most of this design's stacks have no gap, so charge can cross their interfaces and pin the line-up. The mean barriers are left null, as are those of each stack with no gap."}, "run_times": ["r²SCAN and HSE06 on the channel's crystal (8 atoms): 8 s on 16 vCPUs (Intel Xeon).", "melt, quench and vibrations of the glass with PET-MAD, 6 runs (130 atoms): 2,606 to 3,241 s each on 4 vCPUs (AMD EPYC).", "r²SCAN relaxation of the glass in the DFT code, 6 runs (130 atoms): 393 to 1,575 s each on 16 vCPUs (Intel Xeon).", "levels of the glass in the DFT code, once with HSE06 and twice with dielectric-dependent PBE0, 6 runs (130 atoms): 357 to 1,425 s each on 16 vCPUs (Intel Xeon).", "melt and quench of the insulator on the channel with PET-MAD, 10 runs (297 atoms): 639 to 1,884 s each on 16 vCPUs (AMD EPYC, Intel Xeon).", "r²SCAN relaxation of the stack in the DFT code, 10 runs (393 atoms): 293 to 904 s each on 16 vCPUs (Intel Xeon)."]}